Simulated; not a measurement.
{"material": "amorphous Ni₅₇Zn₄₃", "family": "amorphous metals", "design": {"base": "Ni", "second": "Zn", "second_percent": 43, "third": null, "third_percent": 0, "fourth": null, "fourth_percent": 0}, "nominal_atomic_percent": {"Ni": 57.0, "Zn": 43.0}, "method": "One cell of this glass, which learned potentials quenched from the melt and DFT then relaxed. One cell's values scatter about the glass's. So fast a quench leaves more disorder than a real glass has, and the composition may really crystallise or unmix. VASP then calculated the cells in r²SCAN at one k-point, without spin. A cell counts as relaxed if no force is over 0.15 eV/Å. For the moduli, our DFT code relaxed the atoms of this cell further, to a tolerance of 0.01 eV/Å, in r²SCAN at one k-point, at VASP's volume and with spin treated as in VASP. Atoms moved by up to 1.18 Å, so the moduli are of a slightly different structure from the other values'. Our DFT code then relaxed the atoms again under each of six strains, at ±1%. A cell gives no moduli if an atom then moves by over 0.15 Å. One k-point is coarse for a metal, so a finer mesh could move the moduli either way. The moduli are Voigt's averages, an upper bound. Neighbours are counted within the mean of their solid-angle shells, and their means are over the atoms. The mean bond length averages each kind of bond's median. The formation energy is from the elements' crystals and molecules, whose runs had their own cutoff and k-meshes, with no correction.", "check_against_measurements": {"summary": "Against measurements on amorphous metals, this method's mean error, and its root-mean-square error in a change, were: density 3% high and 9% (31 cases); Young's modulus 9% low and 17% (58 cases, and 2 with no value). Over amorphous materials of all sorts, they were 1% high and 2% for 50 bond lengths, and 1% high and 13% for 53 coordination numbers. No formation energy or thermal conductivity was compared. Magnetisations were compared almost only for alloys rich in Fe, Co and Ni. The spins start parallel, so a dilute alloy can keep a moment here and really be no ferromagnet, as Co₄₅Y₅₅ did, with 0.12 T. Moduli for which DFT relaxed the atoms under strain, as here, weren't compared with measurements. In those that were, a learned potential proposed how the atoms shift, which relaxes them less fully, and so gives stiffer values. So this record's method is probably further below measured moduli, on average, than that comparison shows.", "properties": {"density": {"bar": "missed, with an error in a change of 9%, against a bar of 5.5% and 80% for predicting no change", "least_change_taken_as_resolved": "10%"}, "Young's modulus": {"bar": "unchecked", "least_change_taken_as_resolved": "22%"}}}, "atoms_in_the_cell": {"Ni": 57, "Zn": 43}, "density_g_per_cm3": 8.583, "youngs_modulus_gpa": 96.858, "mean_coordination": 12.1, "mean_bond_length_angstrom": 2.542, "formation_energy_ev_per_atom": -0.053, "bulk_modulus_gpa": 152.894, "shear_modulus_gpa": 34.731, "failures": [], "structure_from_the_learned_potential": {"cubic_cell_side_angstrom": 10.653, "positions_angstrom": {"Ni": [[10.425, 8.193, 3.956], [10.607, 3.962, 8.827], [8.659, 3.489, 3.971], [2.57, 4.852, 2.657], [0.433, 7.0, 5.909], [2.688, 6.96, 7.285], [5.197, 4.579, 1.861], [4.371, 8.519, 3.268], [7.818, 8.132, 0.411], [2.784, 1.026, 8.914], [2.368, 0.753, 0.995], [5.303, 2.656, 5.975], [3.906, 2.368, 10.524], [4.586, 6.114, 3.748], [4.334, 7.605, 5.676], [7.512, 6.564, 8.961], [1.557, 5.786, 9.234], [5.309, 8.565, 0.722], [3.093, 9.054, 1.155], [1.116, 4.923, 6.979], [8.726, 7.977, 5.749], [4.704, 0.041, 2.225], [10.465, 10.392, 8.335], [3.369, 1.262, 6.729], [3.8, 5.199, 8.475], [1.924, 10.016, 7.262], [7.678, 1.732, 5.301], [0.804, 9.576, 1.463], [6.118, 1.279, 9.475], [0.208, 10.426, 3.557], [6.196, 6.942, 2.121], [6.466, 8.867, 6.682], [6.119, 4.704, 8.037], [0.095, 3.575, 2.741], [7.186, 4.111, 5.779], [6.759, 9.297, 2.621], [1.664, 1.827, 3.195], [2.233, 3.402, 8.929], [7.618, 3.526, 1.779], [1.669, 0.582, 5.243], [9.303, 1.899, 8.455], [3.456, 7.551, 9.637], [4.01, 9.955, 5.477], [3.935, 3.852, 4.302], [1.603, 3.074, 0.875], [9.096, 5.687, 4.978], [0.494, 5.849, 3.668], [10.154, 7.439, 1.617], [4.908, 5.27, 6.039], [5.896, 1.927, 1.288], [1.398, 7.568, 0.18], [5.194, 7.005, 7.866], [10.05, 8.966, 10.257], [2.561, 10.159, 3.229], [8.276, 10.481, 9.382], [8.547, 10.004, 4.422], [9.183, 5.301, 2.441]], "Zn": [[6.087, 2.849, 3.657], [2.558, 5.904, 5.067], [8.324, 0.019, 6.902], [3.793, 6.743, 1.494], [10.099, 1.682, 4.63], [4.592, 2.76, 8.308], [6.132, 10.579, 4.572], [9.54, 5.983, 7.446], [7.102, 6.399, 6.502], [10.549, 1.292, 1.66], [2.097, 8.596, 5.158], [6.014, 3.709, 10.316], [7.154, 2.466, 7.593], [7.829, 1.158, 2.834], [6.366, 7.853, 4.517], [4.05, 9.124, 7.786], [0.611, 1.599, 9.87], [10.518, 9.653, 5.964], [5.46, 6.294, 10.231], [9.776, 3.672, 0.495], [6.81, 10.445, 0.61], [8.149, 1.874, 0.024], [5.636, 0.448, 7.139], [3.239, 4.719, 0.146], [9.536, 3.541, 6.442], [7.666, 5.678, 0.655], [6.936, 5.254, 3.654], [0.802, 5.422, 1.131], [4.343, 10.57, 10.372], [9.822, 6.486, 9.989], [6.304, 8.877, 9.157], [3.702, 2.629, 2.183], [1.823, 7.668, 2.739], [8.342, 7.469, 3.165], [0.944, 1.894, 7.276], [9.096, 9.673, 1.911], [3.863, 1.386, 4.327], [8.756, 8.461, 8.163], [0.767, 7.974, 8.27], [1.291, 3.66, 4.799], [3.104, 3.684, 6.586], [1.8, 9.731, 9.808], [8.281, 4.236, 9.02]]}}, "structure_relaxed_by_dft": {"cubic_cell_side_angstrom": 10.6, "positions_angstrom": {"Ni": [[10.425, 8.15, 3.908], [10.592, 3.944, 8.875], [8.556, 3.406, 3.927], [2.554, 4.9, 2.668], [0.408, 6.929, 5.889], [2.786, 6.672, 7.236], [5.152, 4.581, 1.863], [4.37, 8.533, 3.263], [7.783, 8.099, 0.313], [2.87, 1.003, 8.815], [2.351, 0.737, 0.936], [5.287, 2.701, 5.933], [3.867, 2.391, 10.449], [4.502, 6.173, 3.683], [4.264, 7.683, 5.636], [7.536, 6.491, 8.936], [1.614, 5.731, 9.126], [5.294, 8.559, 0.719], [3.089, 9.038, 1.169], [1.012, 4.759, 6.849], [8.693, 7.946, 5.691], [4.67, 0.106, 2.266], [10.405, 10.314, 8.305], [3.17, 1.601, 6.589], [3.981, 5.17, 8.7], [1.871, 10.16, 7.209], [7.557, 1.664, 5.273], [0.8, 9.47, 1.467], [6.172, 1.205, 9.383], [0.087, 10.399, 3.486], [6.184, 6.907, 2.101], [6.393, 8.871, 6.611], [6.14, 4.657, 7.903], [0.117, 3.503, 2.818], [7.192, 4.089, 5.737], [6.707, 9.231, 2.646], [1.598, 1.719, 3.042], [2.283, 3.381, 8.802], [7.511, 3.527, 1.753], [1.573, 0.635, 5.149], [9.227, 1.84, 8.473], [3.462, 7.496, 9.567], [3.818, 10.035, 5.521], [3.982, 3.898, 4.283], [1.533, 3.026, 0.841], [9.048, 5.619, 4.976], [0.463, 5.782, 3.677], [10.085, 7.346, 1.578], [5.08, 5.419, 5.857], [5.825, 1.95, 1.216], [1.466, 7.449, 0.209], [5.215, 6.994, 7.821], [10.111, 8.809, 10.165], [2.493, 10.064, 3.233], [8.356, 10.326, 9.524], [8.417, 9.939, 4.433], [9.119, 5.229, 2.509]], "Zn": [[6.014, 2.756, 3.595], [2.503, 5.887, 4.99], [8.172, 0.015, 6.998], [3.793, 6.742, 1.433], [9.975, 1.653, 4.658], [4.615, 2.716, 8.252], [5.99, 10.471, 4.579], [9.527, 5.9, 7.456], [7.182, 6.393, 6.536], [10.411, 1.232, 1.524], [2.015, 8.559, 5.214], [5.911, 3.784, 10.23], [7.129, 2.422, 7.525], [7.82, 1.137, 2.81], [6.338, 7.727, 4.526], [3.913, 9.038, 7.75], [0.683, 1.556, 9.758], [10.399, 9.661, 5.928], [5.527, 6.381, 10.219], [9.702, 3.616, 0.579], [6.762, 10.416, 0.678], [8.107, 1.847, 0.074], [5.401, 0.47, 7.117], [3.142, 4.688, 0.232], [9.454, 3.492, 6.425], [7.706, 5.664, 0.674], [6.835, 5.202, 3.656], [0.765, 5.339, 1.154], [4.356, 10.556, 10.346], [9.858, 6.365, 9.919], [6.269, 8.95, 9.059], [3.631, 2.67, 2.152], [1.871, 7.558, 2.758], [8.32, 7.431, 3.166], [0.841, 1.988, 7.223], [9.019, 9.602, 1.823], [3.805, 1.429, 4.263], [8.757, 8.382, 8.103], [0.903, 7.93, 8.125], [1.532, 3.364, 4.823], [3.273, 4.061, 6.649], [1.848, 9.645, 9.734], [8.243, 4.147, 9.038]]}}, "run_times": ["tight r²SCAN relaxation in our DFT code, 5 runs (100 atoms): 23 to 119 s each on 16 vCPUs (AMD EPYC, Intel Xeon).", "r²SCAN relaxations in our DFT code at a strain of each sign, 22 runs (100 atoms): 36 to 149 s each on 16 vCPUs (AMD EPYC, Intel Xeon)."]}